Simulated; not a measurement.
{"formula": "Sr4Nb2O9", "space_group": "P6_3/m", "property": "surface energy and band edges", "of": {"face": "(1 0 -1 1)", "terminations": ["O, with Sr at 0.09 Å, Sr at 0.23 Å and SrO2 at 1.16 Å beneath it as cut", "O, with Sr at 0.09 Å and SrO2 at 1.16 Å beneath it as cut"]}, "method": {"name": "r²SCAN on a slab", "program": "dft"}, "notes": ["The cut isn't flat, but goes round some atoms.", "The cut breaks 19.6 Sr–O (2.46 to 2.96 Å) bonds per nm², for the two new faces together.", "The slab's two sides differ, so its energy and stress are their means, and any pair of numbers is in the order of the terminations.", "The slab is bare and stoichiometric. A learned potential (PET-OMat) chose its cut.", "The remaining notes are on the crystal's structure and ground state.", "In a wide-gap oxide of Ti, V, Nb, Ta, Mo or W, the gap in r²SCAN is typically 0 to 15% below the measured edge of absorption, by our tests."], "caution": "Some of these results are doubtful; see the notes after them.", "structure": {"cell": {"a": 5.883, "c": 15.692}, "sites": [["Sr", "2a", 0, 0, 0.25], ["Sr", "2b", 0, 0, 0], ["Sr", "4f", "1/3", "2/3", 0.1389], ["Nb", "4f", "1/3", "2/3", 0.6542], ["O", "6h", 0.448, 0.0374, 0.25], ["O", "12i", 0.0826, 0.3501, 0.6032]], "relaxed_in": "r²SCAN", "starting_structure": "a calculated one from the Materials Project", "slab": {"atoms": 150, "thickness_A": 24.2, "surface_cell": {"a": 5.88, "b": 16.76, "gamma": 79.9}}}, "values": {"mean_surface_energy_J_per_m2": null, "ionisation_energy_eV": null, "electron_affinity_eV": null}, "ground_state": {"method": "r²SCAN", "program": "dft", "energy_above_hull_meV_per_atom": 0, "magnetic_order": "none"}, "notes_on_the_results": {"notes": ["As cut, the slab has an electric field inside, from a polar cut or from charge that passes between its sides, and it wasn't relaxed. Another termination of this face needn't have one. Such a field tilts a slab's levels, and makes its energy depend on its thickness. So its figures are unreliable, and none is given as a value.", "The remaining notes are on the crystal's structure and ground state.", "The crystal's relaxation began in space group P-1 with 30 atoms in the primitive cell, and ended within 0.03 Å of the higher symmetry of space group P6_3/m."], "on_the_method": {"known_error": "None applies, since it gives no value."}}, "run_times": {"this_property": ["The learned potential PET-OMat, first guess at the structure, which DFT may not use (30 atoms): 10 s on 4 vCPUs (AMD EPYC).", "The learned potential PET-OMat, screening and relaxations of candidate slabs, 5 runs: from 4.0 min (at most 128 atoms, 1 face) to 9.8 min (at most 200 atoms, 3 faces) on 16 vCPUs, summing to 32 min.", "r²SCAN relaxation in a fixed cell (60 atoms, 6 k-points, cell with vacuum, 7 steps): 26 s on 16 vCPUs (AMD EPYC).", "r²SCAN single point, 3 runs: from 29 s (30 atoms, 40 k-points) to 83 s (60 atoms, 16 k-points) on 4 vCPUs (Intel Xeon 6975P-C), summing to 2.9 min.", "r²SCAN relaxation in a fixed cell, 6 runs (cell with vacuum): from 57 s (90 atoms, 3 k-points, 9 steps) to 2.3 min (150 atoms, 3 k-points, 13 steps) on 16 vCPUs (AMD EPYC), summing to 9.0 min.", "r²SCAN single point, 13 runs: from 11 s (30 atoms, 40 k-points) to 16 min (150 atoms, 40 k-points, cell with vacuum) on 16 vCPUs (AMD EPYC), summing to 30 min.", "r²SCAN single point with band energies, 4 runs: from 11 s (30 atoms, 24 k-points, bands at 1 k-point) to 4.1 min (150 atoms, 8 k-points, bands at 14 k-points, cell with vacuum) on 16 vCPUs (AMD EPYC), summing to 9.5 min.", "r²SCAN single point with band energies (30 atoms, 16 k-points, bands at 1 k-point): 16 s on 4 vCPUs (AMD EPYC).", "HSE06 single point with band energies (30 atoms, 16 k-points, bands at 1 k-point): 27 s on 16 vCPUs (AMD EPYC).", "HSE06 single point, 2 runs (cell with vacuum): 80 s (60 atoms, 6 k-points) and 91 s (90 atoms, 3 k-points) on 16 vCPUs (AMD EPYC).", "Together these used 23 vCPU-hours.", "These runs were for 5 cuts of its faces together."]}}